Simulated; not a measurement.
{"formula": "Ti3GeN2", "space_group": "P6_3/mmc", "property": "band gap", "method": {"name": "HSE06, without phonons or spin–orbit coupling", "program": "dft", "known_error": "In our tests HSE06 closed several narrow gaps, of up to 0.3 eV, and an optical one of 0.75 eV. A zero can also be false where the real crystal has a lower symmetry."}, "notes": ["The calculation keeps the crystal's symmetry, so it could miss a gap that needs orbitals or charges to order, or atoms to pair."], "values": {"band_gap_eV": 0.0}, "structure": {"cell": {"a": 2.997, "c": 17.894}, "sites": [["Ti", "2a", 0, 0, 0], ["Ti", "4f", "1/3", "2/3", 0.1341], ["Ge", "2b", 0, 0, 0.25], ["N", "4f", "1/3", "2/3", 0.5685]], "relaxed_in": "r²SCAN", "starting_structure": "a calculated one from the Open Quantum Materials Database"}, "ground_state": {"method": "r²SCAN", "program": "dft", "energy_above_hull_meV_per_atom": 22, "band_gap_eV": 0.0, "magnetic_order": "none"}, "run_times": {"this_property": ["HSE06 single point with band energies (12 atoms, 162 k-points, bands at 7 k-points): 4.0 min on 16 vCPUs (AMD EPYC).", "HSE06 single point (12 atoms, 162 k-points): 46 s on 16 vCPUs (Intel Xeon).", "Together these used 77 vCPU-minutes."]}}